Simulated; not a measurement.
{"formula": "FeCr(PO4)2", "space_group": "P2_1/m", "property": "dielectric response", "method": {"name": "r²SCAN+U (U = 2.5 eV on Fe and 1 eV on Cr) finite displacements for the vibrations and the Born charges, by forces and Berry phases, and HSE06 perturbation theory for the electronic permittivity, at 0 K, in its magnetic order", "program": "dft", "known_error": "In our tests of this method on magnetic insulators in which HSE06 gave a value, most of them with a U, the electronic permittivity was typically 5% from the measured one (12 crystals, whose mean errors reached 10%), and the static one typically 7% (15, many measured at room temperature, whose mean errors reached 21%)."}, "notes": ["Perturbation theory here doesn't take r²SCAN with spin, so the electronic permittivity is HSE06's, on the same structure.", "The indices and the reflectance, at normal incidence, hold well below the gap and above the vibrations, and the polarisability is by Clausius and Mossotti's relation. A single permittivity is a mean over directions, and the single index and the reflectance follow from the mean electronic permittivity. The principal indices are listed lowest first, and the birefringence is their spread.", "Tensors have x along a and y in the plane of a and b, and a Born tensor is that of the atom at its site's listed position, with a row for each direction of the field. An element's sites are numbered in the structure's order.", "The listed frequencies are harmonic, at Γ and transverse, with each degenerate set given once. Stability away from Γ wasn't calculated.", "The remaining notes are on the crystal's structure and ground state.", "In our tests on oxides, the gap in r²SCAN with a U missed measured ones by 0.5 eV on average, and was about as often too wide as too narrow.", "r²SCAN+U can choose the wrong magnetic order, or give one to a crystal that really has none."], "structure": {"cell": {"a": 4.747, "b": 5.708, "c": 9.792, "beta": 91.22}, "sites": [["Fe", "2e", 0.0502, 0.25, 0.2302], ["Cr", "2e", 0.4532, 0.25, 0.727], ["P", "2e", 0.6109, 0.25, 0.4128], ["P", "2e", 0.8973, 0.25, 0.9066], ["O", "2e", 0.2098, 0.25, 0.8826], ["O", "2e", 0.2956, 0.25, 0.3874], ["O", "2e", 0.6808, 0.25, 0.564], ["O", "2e", 0.8398, 0.25, 0.0578], ["O", "4f", 0.2598, 0.5431, 0.1695], ["O", "4f", 0.2448, 0.5404, 0.6631]], "relaxed_in": "r²SCAN+U (U = 2.5 eV on Fe and 1 eV on Cr)", "starting_structure": "a calculated one from the Materials Project"}, "values": {"static_permittivity": 8.4, "electronic_permittivity": 3.53, "ionic_permittivity": 4.87, "refractive_index": 1.88, "principal_refractive_indices": [1.857, 1.863, 1.916], "birefringence": 0.059, "reflectance_below_the_gap": 0.093, "electronic_polarisability_Å3_per_formula_unit": 14.5, "static_permittivity_tensor": [[7.76, 0, 0.14], [0, 9.94, 0], [0.14, 0, 7.51]], "electronic_permittivity_tensor": [[3.51, 0, 0.08], [0, 3.45, 0], [0.08, 0, 3.63]], "born_charges_e": [{"site": "Fe", "mean": 3.78, "tensor": [[3.72, 0, 0.04], [0, 3.88, 0], [0.49, 0, 3.74]]}, {"site": "Cr", "mean": 3.42, "tensor": [[3.35, 0, 0.05], [0, 3.5, 0], [-0.33, 0, 3.41]]}, {"site": "P1", "mean": 3.95, "tensor": [[3.84, 0, -0.35], [0, 3.36, 0], [0.54, 0, 4.66]]}, {"site": "P2", "mean": 3.97, "tensor": [[3.71, 0, 0.63], [0, 3.4, 0], [-0.37, 0, 4.8]]}, {"site": "O1", "mean": -1.76, "tensor": [[-2.58, 0, 0.74], [0, -1.0, 0], [1.1, 0, -1.72]]}, {"site": "O2", "mean": -1.88, "tensor": [[-2.77, 0, -0.94], [0, -1.06, 0], [-1.06, 0, -1.8]]}, {"site": "O3", "mean": -1.89, "tensor": [[-1.18, 0, 0.29], [0, -1.01, 0], [0.18, 0, -3.47]]}, {"site": "O4", "mean": -2.0, "tensor": [[-1.16, 0, -0.31], [0, -1.14, 0], [-0.24, 0, -3.7]]}, {"site": "O5", "mean": -1.9, "tensor": [[-1.7, -0.29, -0.54], [-0.35, -2.49, 0.42], [-0.48, 0.29, -1.49]]}, {"site": "O6", "mean": -1.9, "tensor": [[-1.76, 0.25, 0.47], [0.29, -2.48, 0.51], [0.31, 0.39, -1.46]]}], "infrared_active_frequencies_cm-1": [160, 188, 203, 212, 228, 253, 257, 287, 292, 316, 330, 333, 360, 392, 409, 418, 439, 512, 519, 526, 535, 567, 588, 646, 675, 887, 899, 936, 941, 1077, 1099, 1113, 1239], "permittivity_that_each_adds": [0.26, 0.03, 0.17, 0.39, 0.62, 0.4, 0.0, 0.04, 0.14, 0.01, 0.21, 0.02, 0.0, 0.5, 0.41, 0.1, 0.0, 0.12, 0.14, 0.14, 0.08, 0.03, 0.0, 0.14, 0.09, 0.25, 0.03, 0.04, 0.01, 0.16, 0.27, 0.05, 0.01], "other_optical_frequencies_cm-1": [82, 114, 166, 173, 176, 186, 204, 218, 247, 250, 272, 283, 313, 318, 341, 342, 383, 395, 411, 429, 508, 509, 558, 563, 574, 592, 655, 694, 896, 909, 941, 956, 1072, 1077, 1094, 1141], "highest_polar_longitudinal_frequency_cm-1": 1252}, "ground_state": {"method": "r²SCAN+U", "program": "dft", "energy_above_hull_meV_per_atom": 17, "magnetic_order": "antiferromagnetic"}, "notes_on_the_results": {"notes": ["Of the 4.87 that the ions add to the mean permittivity, 0.62 comes from the vibration at 228 cm⁻¹ (kinetic energy 71% O and 21% Cr), 0.50 from that at 392 cm⁻¹ (46% O, 35% Fe and 14% Cr) and 0.41 from that at 409 cm⁻¹ (47% Cr and 46% O). The lowest vibration that adds 0.1 or more is at 160 cm⁻¹ (43% O, 29% P and 23% Fe), and adds 0.26. The polar vibrations' mean frequency, weighted by what each adds and taken over inverse squares, is 295 cm⁻¹.", "The lowest optical vibration's kinetic energy is 44% O, 20% P, 19% Fe and 17% Cr, and the highest one's 59% O and 41% P.", "The structure's symmetry forbids piezoelectricity.", "For comparison, the crystal was relaxed again and calculated wholly in PBEsol, with a U of 2.8 eV on Cr and 3.5 eV on Fe. Its volume there is 0.4% larger. Its gap on the k-mesh is then 1.76 eV. That gives a mean electronic permittivity of 4.36 and a static one of 9.46, with the lowest vibration at 79 cm⁻¹. That relaxation, and any run in PBEsol with phonons or Berry phases, count in this record's times, but not in its values."]}, "run_times": {"this_property": ["r²SCAN+U finite-difference Γ-point phonons with their ground state (48 atoms, 30 k-points, spin-polarised): 14 min on 16 vCPUs (AMD EPYC).", "r²SCAN+U single point with Berry-phase polarisation, 45 runs (48 atoms, 60 k-points, spin-polarised): 21 to 84 s each on 16 vCPUs (AMD EPYC), summing to 49 min.", "HSE06 single point (48 atoms, 12 k-points, spin-polarised): 80 s on 16 vCPUs (AMD EPYC).", "HSE06 DFPT permittivity and Born charges with their ground state (48 atoms, 12 k-points, further k-points of its own for the field's response, spin-polarised): 12 min on 32 vCPUs (Intel Xeon).", "PBEsol+U single point, 2 runs (48 atoms, spin-polarised): 10 s (16 k-points) and 22 s (84 k-points) on 16 vCPUs (AMD EPYC).", "PBEsol+U relaxation (48 atoms, 16 k-points, spin-polarised, 6 steps): 19 s on 16 vCPUs (AMD EPYC).", "PBEsol+U single point with band energies, 2 runs (48 atoms, 84 k-points, spin-polarised): 40 s (bands at 31 k-points) and 51 s (bands at 51 k-points) on 16 vCPUs (AMD EPYC).", "PBEsol+U DFPT Γ-point phonons, permittivity and Born charges with their ground state (48 atoms, 30 k-points, further k-points of its own for the field's response, spin-polarised): 7.3 min on 16 vCPUs (AMD EPYC).", "Together these used 26 vCPU-hours."]}}